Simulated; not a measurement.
{"material": "amorphous Ta₄₁Si₂₈Hf₂₁Al₁₀ oxide", "family": "amorphous high-κ oxides", "design": {"base": "Ta", "second": "Al", "second_percent": 10, "third": "Si", "third_percent": 28, "fourth": "Hf", "fourth_percent": 21, "nitrogen": 0}, "nominal_atomic_percent": {"Al": 3.17, "Hf": 6.66, "O": 68.3, "Si": 8.87, "Ta": 13.0}, "method": "One cell of this glass, which learned potentials quenched from the melt and DFT then relaxed. One cell's values scatter about the glass's. Springs kept the hot anions from pairing. So fast a quench leaves more disorder than a real glass has, and the composition may really crystallise or unmix. VASP then calculated the cells in r²SCAN+rVV10 at one k-point, without spin. A cell counts as relaxed if no force is over 0.15 eV/Å. A learned potential proposes how the ions follow a strain or a field, and directions in which it slides are pinned. That can leave one cell's modulus a fifth too high. The moduli are Voigt's averages, an upper bound. Neighbours are counted within 1.32 times the cation's usual distance to its three nearest anions, and their means are over the cations. The mean bond length averages each kind of bond's median. The formation energy is from the elements' crystals and molecules, whose runs had their own cutoff and k-meshes, with no correction. The electrons' responses are plain r²SCAN's. The spectrum is of independent electrons on a finer mesh, with the empty bands raised by HSE06's shift. Tauc's line is fitted where α is 30,000 to 200,000 per cm, and no gap is given where it ends well below the cells' lowest transitions. The index is at 633 nm, from ε∞ in a finite field, with that spectrum's dispersion.", "check_against_measurements": {"summary": "Against measurements on dense films and bulk glasses of oxides and oxynitrides, this method's mean error, and its root-mean-square error in a change, were: density 1% low and 5% (45 cases); Young's modulus 18% low and 21% (29 cases); index 1% high and 3% (34 cases); dielectric constant κ 3% low and 37% (76 cases); Tauc gap 13% low and 23% (31 cases, and 1 with no value). Over amorphous materials of all sorts, they were 1% high and 2% for 50 bond lengths, and 1% high and 13% for 53 coordination numbers. No formation energy or thermal conductivity was compared.", "properties": {"density": {"bar": "met", "least_change_taken_as_resolved": "12%"}, "Young's modulus": {"bar": "missed, with an error in a change of 21% (23% among films), against a bar of 11% and 64% for predicting no change", "least_change_taken_as_resolved": "26%"}, "refractive index": {"bar": "missed, with an error in a change of 4.1% among films, against a bar of 3.5% and 19% for predicting no change", "least_change_taken_as_resolved": "7%"}, "dielectric constant κ": {"bar": "missed, with an error in a change of 37% (45% among films), against a bar of 15% and 90% for predicting no change", "least_change_taken_as_resolved": "57%"}, "Tauc gap": {"bar": "missed, with an error in a change of 23%, against a bar of 9% and 39% for predicting no change", "least_change_taken_as_resolved": "26%"}, "mean bond length": {"bar": "missed, with an error in a change of 2.7% among films, against a bar of 2% and 22% for predicting no change", "least_change_taken_as_resolved": "4%"}, "mean coordination number": {"bar": "missed, with an error in a change of 13% (15% among films), against a bar of 10% and 69% for predicting no change", "least_change_taken_as_resolved": "17%"}}}, "atoms_in_the_cell": {"Al": 4, "Hf": 6, "O": 71, "Si": 9, "Ta": 14}, "density_g_per_cm3": 5.996, "youngs_modulus_gpa": 99.947, "mean_coordination": 5.273, "mean_bond_length_angstrom": 1.9, "formation_energy_ev_per_atom": -3.139, "bulk_modulus_gpa": 74.03, "shear_modulus_gpa": 39.195, "failures": [], "structure_from_the_learned_potential": {"cubic_cell_side_angstrom": 11.283, "positions_angstrom": {"Al": [[8.527, 2.575, 7.044], [7.723, 4.509, 8.973], [9.587, 8.32, 6.761], [5.063, 4.892, 5.31]], "Hf": [[7.998, 3.832, 1.083], [7.043, 10.537, 7.091], [9.925, 10.88, 8.529], [0.336, 4.423, 1.955], [4.693, 10.135, 9.094], [1.706, 0.038, 9.672]], "O": [[1.763, 5.223, 3.17], [4.448, 5.404, 3.684], [6.513, 0.627, 5.633], [1.707, 8.64, 7.116], [2.184, 1.803, 10.33], [10.481, 0.858, 2.209], [3.965, 8.244, 8.494], [5.473, 6.188, 1.397], [6.459, 4.017, 2.472], [11.013, 6.106, 0.357], [3.239, 5.712, 8.441], [4.727, 2.455, 10.419], [3.277, 10.178, 10.66], [1.402, 4.242, 0.105], [8.159, 4.475, 7.134], [8.455, 2.382, 5.214], [1.657, 7.553, 9.502], [7.298, 2.769, 8.461], [6.254, 5.91, 5.953], [10.522, 3.462, 3.435], [7.35, 1.617, 0.396], [8.714, 9.328, 8.139], [9.317, 4.943, 9.597], [8.643, 5.722, 4.859], [5.636, 10.878, 0.594], [0.442, 9.918, 4.127], [7.112, 3.861, 10.614], [8.543, 0.688, 7.502], [6.411, 9.102, 8.555], [1.983, 7.824, 3.788], [1.195, 5.905, 5.879], [8.446, 10.486, 1.844], [8.281, 5.789, 1.097], [2.456, 10.031, 2.444], [3.89, 6.859, 10.752], [10.762, 7.58, 7.834], [6.451, 10.083, 3.195], [0.801, 10.947, 0.216], [10.016, 3.712, 0.747], [5.62, 3.264, 5.226], [3.79, 7.467, 5.634], [11.117, 2.808, 9.588], [1.471, 2.701, 2.013], [5.666, 1.219, 2.972], [9.825, 8.017, 4.976], [2.898, 10.022, 5.014], [0.314, 9.731, 9.126], [8.261, 7.119, 7.171], [1.578, 3.052, 7.445], [6.84, 6.044, 9.019], [0.357, 0.795, 8.221], [3.995, 3.964, 1.423], [9.533, 11.124, 10.499], [6.294, 7.97, 10.794], [8.934, 7.757, 10.561], [0.641, 5.197, 8.661], [6.099, 0.354, 8.985], [10.238, 2.815, 7.158], [10.414, 8.904, 1.313], [3.454, 1.012, 1.269], [9.305, 10.853, 4.285], [8.426, 7.736, 2.927], [5.015, 10.096, 6.916], [7.573, 9.301, 5.577], [3.402, 4.808, 5.908], [10.407, 6.231, 2.827], [8.075, 1.809, 2.861], [10.468, 10.038, 6.533], [3.039, 10.809, 8.247], [11.088, 1.024, 5.067], [4.485, 8.627, 1.319]], "Si": [[7.809, 5.809, 6.283], [3.197, 7.073, 9.334], [5.084, 7.41, 0.435], [0.745, 8.332, 8.395], [0.184, 2.413, 8.044], [10.747, 10.716, 5.108], [9.428, 6.811, 3.973], [5.078, 4.858, 2.222], [1.946, 9.441, 3.841]], "Ta": [[11.006, 4.577, 10.222], [6.878, 0.316, 1.802], [9.585, 7.14, 0.971], [3.771, 10.442, 1.163], [2.722, 2.722, 0.656], [6.651, 1.99, 4.437], [3.459, 9.035, 6.531], [7.524, 7.726, 9.248], [6.379, 1.992, 10.02], [1.951, 4.903, 7.313], [9.886, 1.81, 3.764], [2.553, 6.161, 4.515], [10.38, 10.754, 0.871], [8.063, 9.461, 3.769]]}}, "structure_relaxed_by_dft": {"cubic_cell_side_angstrom": 11.22, "positions_angstrom": {"Al": [[8.475, 2.575, 7.012], [7.634, 4.461, 8.978], [9.416, 8.37, 6.72], [5.041, 4.948, 5.22]], "Hf": [[8.024, 3.653, 1.144], [6.978, 10.554, 7.074], [9.858, 10.844, 8.561], [0.404, 4.407, 1.888], [4.757, 9.84, 9.125], [1.741, 11.193, 9.593]], "O": [[1.829, 5.251, 3.033], [4.468, 5.465, 3.594], [6.493, 0.691, 5.611], [1.647, 8.594, 7.038], [2.204, 1.775, 10.179], [10.483, 0.856, 2.243], [3.921, 8.064, 8.399], [5.551, 6.197, 1.273], [6.431, 3.985, 2.482], [10.928, 6.055, 0.336], [3.184, 5.549, 8.411], [4.681, 2.47, 10.335], [3.28, 10.065, 10.627], [1.441, 4.251, 11.216], [8.061, 4.438, 7.126], [8.426, 2.424, 5.173], [1.58, 7.434, 9.387], [7.202, 2.725, 8.418], [6.24, 5.95, 5.872], [10.524, 3.491, 3.396], [7.289, 1.524, 0.409], [8.654, 9.302, 8.217], [9.23, 4.968, 9.525], [8.67, 5.686, 4.887], [5.627, 10.704, 0.681], [0.371, 9.899, 4.139], [7.126, 3.759, 10.61], [8.505, 0.73, 7.496], [6.362, 8.903, 8.269], [1.919, 7.846, 3.726], [1.167, 5.868, 5.76], [8.462, 10.385, 1.937], [8.314, 5.616, 1.204], [2.354, 10.094, 2.453], [3.734, 6.773, 10.731], [10.611, 7.561, 7.746], [6.465, 9.994, 3.314], [0.871, 10.88, 0.226], [10.016, 3.63, 0.685], [5.607, 3.317, 5.205], [3.752, 7.485, 5.544], [11.039, 2.768, 9.522], [1.535, 2.71, 1.918], [5.656, 1.184, 2.971], [9.745, 8.025, 4.935], [2.836, 10.044, 5.009], [0.294, 9.655, 9.098], [8.188, 7.065, 7.204], [1.593, 2.973, 7.341], [6.703, 5.967, 9.051], [0.372, 0.761, 8.167], [4.028, 4.005, 1.332], [9.492, 11.09, 10.534], [5.927, 8.171, 10.532], [8.658, 7.719, 10.641], [0.574, 5.126, 8.504], [6.104, 0.216, 9.029], [10.185, 2.823, 7.109], [10.415, 8.817, 1.301], [3.503, 1.044, 1.189], [9.233, 10.897, 4.336], [8.415, 7.66, 2.901], [4.983, 10.086, 6.874], [7.71, 9.267, 5.686], [3.391, 4.831, 5.814], [10.429, 6.205, 2.834], [8.073, 1.875, 2.8], [10.374, 10.03, 6.558], [3.067, 10.56, 8.236], [11.074, 1.086, 5.094], [4.349, 8.541, 1.405]], "Si": [[7.77, 5.774, 6.266], [3.117, 6.932, 9.265], [4.941, 7.413, 0.404], [0.683, 8.267, 8.307], [0.198, 2.378, 7.979], [10.676, 10.73, 5.152], [9.433, 6.763, 3.966], [5.106, 4.893, 2.145], [1.883, 9.455, 3.841]], "Ta": [[10.928, 4.555, 10.123], [6.859, 0.247, 1.841], [9.495, 7.063, 1.018], [3.715, 10.395, 1.194], [2.774, 2.751, 0.527], [6.628, 2.055, 4.394], [3.417, 9.039, 6.514], [7.447, 7.642, 9.142], [6.329, 1.936, 9.975], [1.918, 4.829, 7.192], [9.879, 1.846, 3.769], [2.539, 6.197, 4.433], [10.402, 10.676, 0.916], [8.111, 9.393, 3.808]]}}, "run_times": ["melt and quench on the learned potential PET-MAD-S 1.6 (with VASP's single points, to correct its pressure), 6 runs (98 to 104 atoms): 6,604 to 12,057 s each on 4 vCPUs (AMD EPYC).", "r²SCAN+rVV10 relaxation in VASP, 6 runs (98 to 104 atoms): 623 to 3,307 s each on 16 vCPUs (AMD EPYC).", "r²SCAN response to a field in VASP, 4 runs (98 to 101 atoms): 1,884 to 3,400 s each on 16 vCPUs (AMD EPYC).", "r²SCAN+rVV10 force constants in VASP, 4 runs (98 to 101 atoms): 447 to 1,230 s each on 16 vCPUs (AMD EPYC, Intel Xeon).", "r²SCAN+rVV10 elastic constants in VASP, 6 runs (98 to 104 atoms): 882 to 2,018 s each on 16 vCPUs (AMD EPYC).", "HSE06 levels in VASP, 4 runs (98 to 101 atoms): 191 to 257 s each on 16 vCPUs (AMD EPYC, Intel Xeon).", "r²SCAN optical spectrum in VASP, 4 runs (98 to 101 atoms): 577 to 1,059 s each on 16 vCPUs (AMD EPYC)."]}